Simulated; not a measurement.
{"formula": "NaAu4Ga2", "space_group": "P2_1/c", "property": "orbital make-up of the electronic states", "method": {"name": "r²SCAN, with Löwdin's projections of the states", "program": "our DFT code", "known_error": "In our tests on 61 crystals, our DFT code and VASP agreed within 0.05 eV on a centre and 1 point on a share nine times in ten, but another choice of orbitals often changes a share by 10 to 60% of itself, and typically moves a centre by 0.1 eV, or by 0.3 for an early metal's d and 0.7 for a metal's p."}, "notes": ["Our DFT code projects the states on free atoms' orbitals, made orthogonal by Löwdin's method, and our own script averages over energy, so counts and shares are approximate.", "A shell's centre is the mean energy of the middle 80% of its filled states, over all its element's atoms, and its marks are the means around their 10% and 90% points. Its count includes its share of the bonds, so a formally empty shell has one too.", "Energies are from the Fermi level, and states are counted down to −12 eV, or −17 for Ga 4s and Ga 4p. A shell may have gaps between its marks, so its centre is a mean and needn't be a level. Weight in a distant band can pull a mark far out, and the centre too.", "Densities of states are of both spins, and are converged to about 5%, except beside narrow peaks and in dips. Those at the Fermi level are averaged over about 0.1 eV, so beside a steep edge they take in its tail.", "The rest of the states lies in shells that aren't named, such as most elements' outer s, or in no orbital, as between the atoms. Most metals' empty p shells aren't projected on, so their neighbours' counts and shares take in part of that weight.", "These states are calculated without spin–orbit coupling, which would split Au 5d."], "structure": {"cell": {"a": 8.267, "b": 7.387, "c": 9.293, "beta": 115.38}, "sites": [["Na", "4e", 0.2122, 0.0443, 0.1757], ["Au", "4e", 0.1486, 0.7191, 0.9267], ["Au", "4e", 0.167, 0.1019, 0.8403], ["Au", "4e", 0.3636, 0.1066, 0.5368], ["Au", "4e", 0.3801, 0.6463, 0.2666], ["Ga", "4e", -0.0002, 0.1303, 0.3855], ["Ga", "4e", 0.4849, 0.671, 0.5848]], "relaxed_in": "r²SCAN", "starting_structure": "a measured one from the Crystallography Open Database"}, "values": {"filled_shells": {"Au 5d": {"electrons_per_atom": 9.7, "centre_eV": -4.86, "lower_mark_eV": -6.4, "upper_mark_eV": -3.2}, "Ga 4s": {"electrons_per_atom": 1.4, "centre_eV": -6.73, "lower_mark_eV": -9.6, "upper_mark_eV": -1.3}, "Ga 4p": {"electrons_per_atom": 2.5, "centre_eV": -3.84, "lower_mark_eV": -7.4, "upper_mark_eV": -0.6}}, "states_at_the_fermi_level_per_eV_per_atom": 0.2, "mean_states_per_eV_per_atom_in_ranges_from_the_fermi_level": {"−1.5 to 0 eV": 0.28, "−0.3 to 0 eV": 0.23, "0 to 0.3 eV": 0.23, "0 to 1.5 eV": 0.25}, "shares_at_the_fermi_level_percent": {"Ga 4p": 43, "Au 5d": 18, "Ga 4s": 11, "the rest": 29}, "states_at_the_fermi_level_per_eV_per_atom_of_its_element": {"Au 5d": 0.063, "Ga 4s": 0.081, "Ga 4p": 0.3}}, "ground_state": {"method": "r²SCAN", "program": "our DFT code", "energy_above_hull_meV_per_atom": 0, "magnetic_order": "none"}, "notes_on_the_results": {"notes": ["Within 1.5 eV of the Fermi level the density of states, per eV and atom and averaged over about 0.1 eV, is highest (0.32) at −0.95 eV. Within 1.5 eV of the Fermi level it is lowest (0.20) at +0.05 eV."]}, "run_times": {"this_property": ["Our DFT code, r²SCAN single point with density of states (28 atoms, 5×5×5 k-mesh, 648-point k-mesh for the density of states): 6.9 min on 16 vCPUs (Intel Xeon)."]}}